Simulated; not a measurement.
{"formula": "KNaCu2Se2", "space_group": "P-3m1", "property": "spin–orbit splittings at the band edges", "method": {"name": "r²SCAN with spin–orbit coupling", "program": "dft", "known_error": "In our tests on 11 semiconductors with no atom heavier than tellurium, r²SCAN's split-off energies were typically 5% under the measured ones (in Carrier and Wei, arXiv:cond-mat/0403409), while its gaps are usually too narrow, and its spin splittings have had only one test against measurement (Sakano et al., arXiv:1205.3005)."}, "notes": ["The bands, and so the gap, were made self-consistent with spin–orbit coupling, with no atom moved.", "The crystal has an inversion, which with time reversal keeps every level twofold, so no band's spins are split.", "The remaining notes are on the crystal's structure and ground state.", "r²SCAN puts Cu's and Ag's filled d levels too high, so such a compound's gap is typically 0.6 to 1.1 eV too narrow, and can close."], "structure": {"cell": {"a": 4.129, "c": 8.906}, "sites": [["K", "1a", 0, 0, 0], ["Na", "1b", 0, 0, 0.5], ["Cu", "2d", "1/3", "2/3", 0.2759], ["Se", "2d", "1/3", "2/3", 0.7287]], "relaxed_in": "r²SCAN", "starting_structure": "a calculated one from the Alexandria database"}, "values": {"r²SCAN_gap_without_the_coupling_eV": 0.55, "r²SCAN_gap_with_the_coupling_eV": 0.54, "valence_top_at": "Γ", "conduction_bottom_at": "Γ", "valence_spin_splitting_meV": 0, "valence_spin_splitting_coefficient_α_eV_Å": 0, "conduction_spin_splitting_meV": 0, "conduction_spin_splitting_coefficient_α_eV_Å": 0}, "ground_state": {"method": "r²SCAN", "program": "dft", "energy_above_hull_meV_per_atom": 31, "magnetic_order": "none"}, "notes_on_the_results": {"notes": ["Without the coupling, neither edge is a threefold level that lies clear of the other bands, so no split-off energy is given."]}, "run_times": {"this_property": ["r²SCAN+SOC single point with band energies (6 atoms, 144 k-points, with a search for the band edges over many further k-points): 8 s on 16 vCPUs (Intel Xeon)."]}}